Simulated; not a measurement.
{"formula": "TlFeF6", "space_group": "P-31c", "property": "relaxed structure and formation energy", "method": {"name": "r²SCAN+U (U = 2.5 eV on Fe)", "program": "our DFT code", "known_error": "On oxides and halides with a U in our tests, it missed measured formation enthalpies by 0.03 eV per atom and volumes by 1% on average. Its competing phases and elements may have used any of our builds. Put on one zero, their energies agreed within 0.13 meV per atom in nine of ten, but about one magnetic run in fifty ended in another state."}, "notes": ["A learned potential took the relaxation's first steps, and DFT finished it. No distortion of lower symmetry was looked for, except any that an order of spins or orbitals brings, so the crystal may be unstable against one.", "The values with spin–orbit coupling rest on a further run, with no atom moved and the spins started along c. All the others leave it out. In our tests on six compounds, our DFT code and VASP differed by 0.01 eV per atom on average in the coupling's effect on the formation energy.", "The hull is built from a list of measured and predicted phases of these elements, in the same method. Most of those were relaxed by a learned potential and then loosely by DFT, which in a few left the potential's cell as it was.", "The energies of the metals with a U, and of O₂, F₂ and Cl₂, each have a shift that is fitted to measured formation enthalpies.", "In our tests on fluorides of Cr and Co, the method favoured the metal's higher valence by about 0.2 eV per metal atom, which bears on the energy above the hull.", "The formation energy is relative to hcp Tl, Fe's fitted energy and F₂'s fitted energy.", "Its gap is called direct or indirect in the zone of the magnetic cell, which is twice as large as the crystal's primitive cell and folds its bands.", "In our tests on five chlorides and bromides, the gap in r²SCAN with a U was up to 1.5 eV too narrow. We have tested no fluoride, whose gap may be several eV too narrow.", "r²SCAN+U can choose the wrong magnetic order, or give one to a crystal that really has none."], "values": {"formation_energy_eV_per_atom": -2.3, "energy_above_hull_meV_per_atom": 29, "band_gap_eV": 3.25, "gap_is_direct": true, "least_direct_gap_eV": 3.25, "density_g_per_cm3": 5.66, "volume_Å3_per_atom": 13.73, "magnetic_order": "antiferromagnetic", "kind_of_order_is_decided_in_this_method": true, "net_moment_μB_per_formula_unit": 0.0, "formation_energy_with_spin_orbit_eV_per_atom": -2.283, "band_gap_with_spin_orbit_eV": 3.25, "dimensions_of_bonding": 3, "is_polar": false, "nearest_neighbours_Å": {"Fe–F": 1.94, "Tl–F": 2.17}, "neighbours": {"Tl": "6 F at 2.17 Å [TlF₆ octahedron]", "Fe": "6 F at 1.94 Å [FeF₆ octahedron]", "F": "1 Fe at 1.94 Å and 1 Tl at 2.17 Å (Fe–F–Tl 137°)"}, "shortest_distances_of_other_pairs_Å": {"Tl–Fe": 3.82}, "lowest_mixture_of_other_formulas": [{"formula": "FeF3", "space_group": "R-3c", "share_of_atoms": 0.5, "formation_energy_eV_per_atom": -2.638, "structure_is_from": "the Materials Project"}, {"formula": "TlF3", "space_group": "Pnma", "share_of_atoms": 0.5, "formation_energy_eV_per_atom": -2.022, "structure_is_from": "the Materials Project"}], "energy_above_that_mixture_meV_per_atom": 29}, "structure": {"cell": {"a": 5.115, "c": 9.698}, "sites": [["Tl", "2b", 0, 0, 0], ["Fe", "2c", "1/3", "2/3", 0.25], ["F", "12i", 0.0304, 0.3564, 0.1326]], "relaxed_in": "r²SCAN+U (U = 2.5 eV on Fe)", "before_relaxation": {"source": "a calculated one from the Alexandria database", "space_group": "P-31c", "cell": {"a": 5.224, "c": 9.784}, "sites": [["Tl", "2b", 0, 0, 0], ["Fe", "2c", "1/3", "2/3", 0.25], ["F", "12i", 0.0356, 0.3574, 0.1324]]}}, "notes_on_the_results": {"notes": ["Through its 6 F, Tl shares corners with 6 Fe. Through its 6 F, Fe shares corners with 6 Tl.", "Another structure of this formula, one from Alexandria in space group R-3, lies 4 meV per atom below the crystal, which counts as a tie, and has nearly the same volume.", "Occupations of the d shells' natural orbitals, out of 1 for each spin, with U = 2.5 eV on Fe: Fe, majority 0.99 × 5 and minority 0.20 × 2, 0.08 × 3."]}, "run_times": {"relaxation_and_ground_state": ["The learned potential PET-OMat, first guess at the structure, which DFT may not use (16 atoms): 8 s on 4 vCPUs (Intel Xeon).", "Our DFT code, r²SCAN+U single point, 8 runs: from 11 s (16 atoms, 32 k-points, light settings) to 38 s (32 atoms, 16 k-points, spin-polarised, light settings) on 4 vCPUs (Intel Xeon), summing to 2.9 min.", "Our DFT code, r²SCAN+U single point, 3 runs (spin-polarised): from 10 s (32 atoms, 16 k-points, light settings) to 56 s (32 atoms, 128 k-points) on 16 vCPUs (Intel Xeon), summing to 78 s.", "Our DFT code, r²SCAN+U relaxation (16 atoms, 48 k-points, spin-polarised, 6 steps): 14 s on 16 vCPUs (Intel Xeon).", "Our DFT code, r²SCAN+U single point with band energies, 3 runs (32 atoms, spin-polarised): from 17 s (16 k-points, bands at 12 k-points) to 60 s (128 k-points, bands at 46 k-points) on 16 vCPUs (Intel Xeon), summing to 2.1 min.", "Our DFT code, r²SCAN+U+SOC single point with band energies (32 atoms, 16 k-points, bands at 12 k-points): 89 s on 16 vCPUs (Intel Xeon).", "Together these used 94 vCPU-minutes."]}}